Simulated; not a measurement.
{"formula": "Eu2Pt4AlSi3", "space_group": "P-4m2", "property": "magnetic ground state among collinear orders", "method": {"name": "r²SCAN", "program": "dft", "known_error": "On compounds whose moments are Eu's in our tests, it told rightly whether a magnet has a net moment or is an antiferromagnet in 40 of 65, gave a net moment to 25 of the 51 antiferromagnets, and gave moments to all 6 that have no magnetic order. Its competing phases and elements may have used any of our builds. Put on one zero, their energies agreed within 0.13 meV per atom in nine of ten, but about one magnetic run in fifty ended in another state."}, "notes": ["The moments are spins alone, and a site's is that within a sphere whose radius is about 0.4 of its atom's shortest bond.", "The values with spin–orbit coupling rest on a further run, with no atom moved and the spins started along c. All the others leave it out.", "r²SCAN puts Eu's filled 4f levels too high, which narrows the gap of a compound of divalent Eu or closes it, and its volume can be 5% too small. It also binds trivalent Eu too weakly, by about 0.6 eV for each Eu atom beyond its usual error, in our test against measurement.", "r²SCAN can choose the wrong magnetic order in a metal."], "caution": "Some of these results are doubtful; see the notes after them.", "structure": {"cell": {"a": 4.228, "c": 10.086}, "sites": [["Eu", "2g", 0, 0.5, 0.2506], ["Pt", "1a", 0, 0, 0], ["Pt", "1b", 0.5, 0.5, 0], ["Pt", "2g", 0, 0.5, 0.632], ["Al", "1c", 0.5, 0.5, 0.5], ["Si", "1d", 0, 0, 0.5], ["Si", "2g", 0, 0.5, 0.871]], "relaxed_in": "r²SCAN", "starting_structure": "a guess, made by putting other elements into another crystal's structure, and relaxing or resizing it with learned potentials"}, "values": {"magnetic_order": "antiferromagnetic", "kind_of_order_is_decided_in_this_method": true, "net_moment_μB_per_formula_unit": 0.0, "site_moments_μB": {"Eu": [6.71, -6.71]}, "with_spin_orbit": {"sizes_of_spin_moments_μB": {"Eu": 6.67}}, "without_it_on_the_same_k_points": {"sizes_of_spin_moments_μB": {"Eu": 6.71}}, "list_of_orders": [{"order": "the ground state's order (spins opposed in all of the Eu–Eu pairs at 4.23 Å, half at 5.85 Å and half at 5.87 Å)", "energy_meV_per_magnetic_atom": -9.7}, {"order": "spins opposed in half of the Eu–Eu pairs at 4.23 Å, half at 5.85 Å and half at 5.87 Å", "energy_meV_per_magnetic_atom": -3.5}, {"order": "parallel spins", "energy_meV_per_magnetic_atom": 0}, {"order": "spins opposed in none of the Eu–Eu pairs at 4.23 Å, all at 5.85 Å and all at 5.87 Å", "energy_meV_per_magnetic_atom": 0.3}]}, "ground_state": {"method": "r²SCAN", "program": "dft", "energy_above_hull_meV_per_atom": 5}, "notes_on_the_results": {"notes": ["By their coarse meshes of k-points, the list's energies can be several meV off.", "Spins are opposed in all of the Eu–Eu pairs at 4.23 Å and in half at 5.85 Å. The spins form alternating (110) layers, 3.0 Å apart.", "This is the lowest state found from seven collinear starts. The list's distances and energies, per Eu, are from rougher runs with fewer k-points, on the structure relaxed from parallel spins. With the full k-points, and relaxed only where that promised a gain, this state lies 10.6 meV per Eu below parallel spins. Relaxing this order promised next to no gain, so its structure is the one to which the parallel start relaxed. The list leaves out further states, from +3.2 up.", "Spin–orbit coupling takes the ground state's density of states at the Fermi level from 0.76 to 0.96 per eV per atom. So large a change may come from a sharp peak, and is then unreliable."]}}